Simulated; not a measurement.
{"series": "Single impacts of O at 5 eV on bare Cu(111), along the normal", "what_changes": "the aim", "about": "These values are gathered from the members' own records, and the series may have further members that aren't given here. A pair of members is compared in the methods that have both. The methods disagree on it if two put it in opposite orders, each by more than any stated margin, and it's otherwise too close to tell if one is within that margin. Signs are counted likewise. A percentage is null where the mean size is within the margin. Agreement between methods doesn't show that they're right.", "quantities": [{"quantity": "the share of its energy that the projectile takes away, in %", "methods_and_checks": ["Each value is from one trajectory of a neutral atom into a slab at rest, by Born–Oppenheimer dynamics in VASP in the functional that is named. It hasn't been checked against measurements. The periodic cells are small, which can change what leaves and the damage. Such cells were tested against much larger ones with Ar, on a learned potential. Where either cell lost an atom off its top, both lost as many in about 70%. The counts of broken bonds differed by 28% of their mean. Bonds are judged by distance."], "members": [{"member": "a point 0.1 Å from the highest Cu atom", "note": "Nothing else leaves within 136 fs. No bond is left broken or new. Its own record lists a doubt."}, {"member": "point 1 of an evenly scattered sequence", "note": "In r²SCAN: The O stays, and once relaxed lies 1.3 Å above the host's top, bonded to 3 Cu (1.89 to 1.90 Å). Nothing leaves within 277 fs. Once relaxed, the slab's remaining atoms are within 0.2 Å of their places, and no bond between them is broken or new. Its own record lists a doubt.", "r²SCAN": 0.0}]}, {"quantity": "the projectile's greatest depth beneath the host's highest atom, in Å", "methods_and_checks": ["Each value is from one trajectory of a neutral atom into a slab at rest, by Born–Oppenheimer dynamics in VASP in the functional that is named. It hasn't been checked against measurements."], "members": [{"member": "a point 0.1 Å from the highest Cu atom", "note": "Its own record lists a doubt.", "r²SCAN": -1.26}, {"member": "point 1 of an evenly scattered sequence", "note": "Its own record lists a doubt.", "r²SCAN": -0.93}]}, {"quantity": "the greatest kinetic energy of any of the slab's atoms, in eV", "methods_and_checks": ["Each value is from one trajectory of a neutral atom into a slab at rest, by Born–Oppenheimer dynamics in VASP in the functional that is named. It hasn't been checked against measurements."], "members": [{"member": "a point 0.1 Å from the highest Cu atom", "note": "Its own record lists a doubt.", "r²SCAN": 4.05}, {"member": "point 1 of an evenly scattered sequence", "note": "Its own record lists a doubt.", "r²SCAN": 2.91}]}, {"quantity": "the potential energy at the step with the greatest force on the projectile, in eV", "methods_and_checks": ["Single points in VASP on structures from one r²SCAN trajectory for each member, counted from the slab at rest and the projectile far away. All the methods share those structures, and what an impact leaves is partly chance, so their agreement doesn't make a jump between members a trend. No such energy has been checked against a measurement."], "members": [{"member": "a point 0.1 Å from the highest Cu atom", "note": "Its own record lists a doubt.", "r²SCAN": 3.84, "r²SCAN+rVV10": 3.74, "PBEsol": 3.04, "RPBE": 4.26}, {"member": "point 1 of an evenly scattered sequence", "note": "Its own record lists a doubt.", "r²SCAN": 1.11, "r²SCAN+rVV10": 1.01, "PBEsol": 0.38, "RPBE": 1.69}], "agreement": {"margin": 0.2, "all methods": {"on_each_member's_sign": {"agree": 2, "disagree": 0}, "on_each_pair's_order": {"agree": 1, "disagree": 0}}, "r²SCAN+rVV10 against r²SCAN": {"on_each_member's_sign": {"agree": 2, "disagree": 0}, "on_each_pair's_order": {"agree": 1, "disagree": 0}, "mean_difference": -0.1, "mean_absolute_difference_as_percent_of_the_mean_size": 4.0, "mean_absolute_difference_in_changes_between_members_as_percent_of_their_mean_size": 0.0}, "PBEsol against r²SCAN": {"on_each_member's_sign": {"agree": 2, "disagree": 0}, "on_each_pair's_order": {"agree": 1, "disagree": 0}, "mean_difference": -0.765, "mean_absolute_difference_as_percent_of_the_mean_size": 30.9, "mean_absolute_difference_in_changes_between_members_as_percent_of_their_mean_size": 2.6}, "RPBE against r²SCAN": {"on_each_member's_sign": {"agree": 2, "disagree": 0}, "on_each_pair's_order": {"agree": 1, "disagree": 0}, "mean_difference": 0.5, "mean_absolute_difference_as_percent_of_the_mean_size": 20.2, "mean_absolute_difference_in_changes_between_members_as_percent_of_their_mean_size": 5.9}}}]}